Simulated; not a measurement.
{"formula": "SrBiVO5", "space_group": "P-1", "property": "Seebeck coefficient against doping and temperature", "of": {"carriers": "electrons"}, "method": {"name": "Boltzmann equation at a constant relaxation time, on HSE06's bands with spin–orbit coupling, as our own script fitted them to its levels and r²SCAN's", "program": "The DFT code and BoltzTraP2 26.3.1", "known_error": "In our only tests with gaps over 1 eV in r²SCAN, on three oxides and TiCoSb, whose gaps reach 2.2 eV, it fell short of all 14 measured coefficients, typically by a third."}, "notes": ["BoltzTraP2 interpolated the bands from 296 k-points that symmetry leaves distinct, and misses further points near the edges by about 1 meV.", "Each mass is that of one parabolic band with as many electrons and the same conductivity or Seebeck coefficient.", "The values without an axis are for grains of all orientations side by side. In so low a symmetry the axes are the conductivity's principal ones, which are found anew at each doping and temperature.", "While one sign of carrier conducts, the coefficient depends on how the relaxation time changes with energy, and not on its length. The second set of values has scattering in proportion to the density of states, which in doped crystals missed measurements by more, nearly always falling short, and sometimes had the wrong sign.", "The highest power factor is sought among the dopings of 10¹⁷ to 10²¹ per cm³ that give the coefficient the carriers' own sign, and leave the Fermi level within 0.5 eV of the gap.", "Doping only moves the Fermi level in the static crystal's bands, which is crude at 10²¹ per cm³. Phonon drag and polarons are left out, and whether the crystal can be so doped or so heated isn't calculated."], "values": {"net_doping_per_cm3": [1e+18, 1e+19, 1e+20, 1e+21], "seebeck_coefficient_microvolt_per_K": {"300 K": [-666, -468, -274, -104], "600 K": [-739, -540, -342, -147], "900 K": [-764, -566, -367, -166]}, "seebeck_coefficient_with_scattering_by_density_of_states_microvolt_per_K": {"300 K": [-602, -405, -214, -70], "600 K": [-699, -501, -305, -125], "900 K": [-743, -544, -347, -154]}, "seebeck_coefficient_by_axis_microvolt_per_K": {"best conducting": {"300 K": [-667, -469, -276, -110], "600 K": [-741, -543, -345, -149], "900 K": [-764, -566, -367, -165]}, "second": {"300 K": [-668, -471, -276, -109], "600 K": [-745, -547, -349, -155], "900 K": [-771, -573, -374, -174]}, "third": {"300 K": [-656, -458, -262, -78], "600 K": [-717, -519, -321, -125], "900 K": [-749, -551, -352, -154]}}, "conductivity_over_relaxation_time_1e18_per_ohm_m_s": {"300 K": [0.011, 0.11, 1.1, 9.1], "600 K": [0.0086, 0.086, 0.85, 7.5], "900 K": [0.0069, 0.069, 0.68, 6.1]}, "conductivity_over_relaxation_time_by_axis_1e18_per_ohm_m_s": {"best conducting": {"300 K": [0.017, 0.17, 1.7, 14], "600 K": [0.013, 0.13, 1.3, 12], "900 K": [0.011, 0.11, 1.1, 9.8]}, "second": {"300 K": [0.01, 0.1, 0.98, 8.4], "600 K": [0.0081, 0.081, 0.8, 7.3], "900 K": [0.0067, 0.067, 0.67, 6.1]}, "third": {"300 K": [0.0063, 0.063, 0.61, 4.5], "600 K": [0.0043, 0.042, 0.41, 3.3], "900 K": [0.0031, 0.031, 0.31, 2.6]}}, "fermi_level_above_the_conduction_band_bottom_eV": {"300 K": [-0.14, -0.08, -0.01, 0.08], "600 K": [-0.33, -0.21, -0.09, 0.05], "900 K": [-0.55, -0.37, -0.19, 0.01]}, "conductivity_mass_in_electron_masses": {"300 K": [2.5, 2.5, 2.6, 3.1], "600 K": [3.3, 3.3, 3.3, 3.7], "900 K": [4.1, 4.1, 4.1, 4.6]}, "seebeck_mass_in_electron_masses": {"300 K": [3.8, 3.8, 3.8, 3.8], "600 K": [3.3, 3.3, 3.3, 3.0], "900 K": [2.7, 2.7, 2.7, 2.4]}, "highest_power_factor_over_relaxation_time_1e10_W_per_m_K2_s": {"300 K": 11, "600 K": 17, "900 K": 18}, "doping_at_that_power_factor_per_cm3": {"300 K": 5e+20, "600 K": 7e+20, "900 K": 7e+20}, "seebeck_coefficient_at_that_power_factor_microvolt_per_K": {"300 K": -156, "600 K": -183, "900 K": -194}, "gap_of_these_bands_eV": 3.9}, "structure": {"cell": {"a": 5.826, "b": 7.067, "c": 7.164, "alpha": 105.28, "beta": 111.26, "gamma": 99.52}, "sites": [["Sr", "2i", 0.1853, 0.1131, 0.326], ["Bi", "2i", 0.4112, 0.7475, 0.9697], ["V", "2i", 0.1801, 0.6568, 0.3711], ["O", "2i", 0.0464, 0.4059, 0.2026], ["O", "2i", 0.0482, 0.2255, 0.6301], ["O", "2i", 0.2596, 0.9976, 0.9698], ["O", "2i", 0.3714, 0.6718, 0.6255], ["O", "2i", 0.3863, 0.8029, 0.3047]], "relaxed_in": "r²SCAN", "starting_structure": "a calculated one from the Open Quantum Materials Database"}, "ground_state": {"method": "r²SCAN", "program": "dft", "energy_above_hull_meV_per_atom": 0, "magnetic_order": "none"}, "notes_on_the_results": {"notes": ["The bands are r²SCAN's, corrected by a fit to HSE06's own levels at 40 k-points. Near the edges the fit misses a point that is left out of it by about 3 meV, on average.", "The bands have a gap of 3.90 eV, against a gap of 3.09 eV in r²SCAN with spin–orbit coupling.", "Within 0.3 eV of their bottom, the conduction bands have minima at a point near k = (−0.31, 0.15, 0.28) (2 valleys). Here k is in the reciprocal axes of the conventional cell. Valleys with a barrier of under 15 meV between them count as one.", "The remaining notes are on the crystal's structure and ground state.", "Without spin–orbit coupling, a wide gap in r²SCAN of an oxide of Bi is typically within about 10% of the measured edge of absorption."]}, "run_times": {"this_property": ["r²SCAN+SOC single point with band energies, 6 runs (16 atoms, 36 k-points): from 16 s (bands at 10 k-points) to 60 s (bands at 91 k-points) on 16 vCPUs (AMD EPYC), summing to 3.6 min.", "Gaussian-process model of a hybrid's correction to the bands, 3 runs: 2 to 3 s each on 4 vCPUs (Intel Xeon), summing to 7 s.", "HSE06+SOC single point with band energies, 2 runs (16 atoms, 18 k-points, light settings): 2.3 min (bands at 12 k-points) and 2.5 min (bands at 18 k-points) on 16 vCPUs (AMD EPYC).", "BoltzTraP2, band interpolation and Boltzmann transport (16 atoms, 9 bands, 296 irreducible k-points): 5 s on 4 vCPUs (Intel Xeon).", "BoltzTraP2, band interpolation and search for valleys (16 atoms, 9 bands, 296 irreducible k-points): 2 s on 4 vCPUs (Intel Xeon).", "Together these used 2.3 vCPU-hours."]}}